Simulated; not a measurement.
{"formula": "La2AuZn4Ga3", "space_group": "P-4m2", "property": "relaxed structure and formation energy", "method": {"name": "r²SCAN", "program": "dft", "known_error": "On alloys and other crystals with few anions or none in our tests, it missed measured formation enthalpies by 0.05 eV per atom and volumes by 1.5% on average. Its competing phases and elements may have used any of our builds. Put on one zero, their energies agreed within 0.13 meV per atom in nine of ten, but about one magnetic run in fifty ended in another state."}, "notes": ["A learned potential took the relaxation's first steps, and DFT finished it. No distortion of lower symmetry was looked for, except any that an order of spins or orbitals brings, so the crystal may be unstable against one.", "The values with spin–orbit coupling rest on a further run, with no atom moved. All the others leave it out.", "The hull is built from a list of measured and predicted phases of these elements, in the same method. Most of those were relaxed by a learned potential and then loosely by DFT, which in a few left the potential's cell as it was.", "In our tests the cohesive energies of 22 transition metals missed by 0.4 eV per atom on average, and a compound carries its elements' errors in proportion.", "The states at the Fermi level are averaged over about 0.1 eV.", "A label such as Zn1 counts that element's sites, in the structure's order.", "The formation energy is relative to double hcp La, fcc Au, hcp Zn and α-Ga.", "Our list of phases has no other structure of this formula, so none was compared."], "values": {"formation_energy_eV_per_atom": -0.578, "energy_above_hull_meV_per_atom": 22, "cohesive_energy_eV_per_atom": 3.15, "band_gap_eV": 0.0, "states_at_fermi_level_per_eV_per_atom": 0.35, "unenhanced_sommerfeld_coefficient_mJ_per_K2_per_mol_of_atoms": 0.82, "density_g_per_cm3": 7.94, "volume_Å3_per_atom": 19.76, "magnetic_order": "none", "formation_energy_with_spin_orbit_eV_per_atom": -0.583, "band_gap_with_spin_orbit_eV": 0.0, "states_at_fermi_level_with_spin_orbit_per_eV_per_atom": 0.35, "dimensions_of_bonding": 3, "is_polar": false, "nearest_neighbours_Å": {"Zn–Ga": 2.47, "Au–Zn": 2.59, "La–Ga": 3.3}, "neighbours": {"La": "6 Ga (4 at 3.30 and 2 at 3.43 Å), 8 Zn (4 at 3.31 and 4 at 3.38 Å) and 2 Au at 3.43 Å", "Au": "4 Zn at 2.59 Å, 4 Ga at 3.06 Å and 4 La at 3.43 Å [distorted cuboctahedron]", "Zn1 and Zn2": "4 Ga at 2.57 Å, 4 Zn at 3.06 Å and 4 La at 3.38 Å [distorted cuboctahedron]", "Zn3": "3 Ga (1 at 2.47 and 2 at 2.59 Å), 2 Au at 2.59 Å and 4 La at 3.31 Å", "Ga1": "4 Zn at 2.59 Å, 4 Au at 3.06 Å and 4 La at 3.43 Å [distorted cuboctahedron]", "Ga2": "5 Zn (1 at 2.47 and 4 at 2.57 Å) and 4 La at 3.30 Å"}, "lowest_mixture_of_other_formulas": [{"formula": "LaZn2Ga2", "space_group": "I4/mmm", "share_of_atoms": 0.591, "formation_energy_eV_per_atom": -0.59, "structure_is_from": "Alexandria"}, {"formula": "LaAu2Zn9", "space_group": "I4_1/amd", "share_of_atoms": 0.218, "formation_energy_eV_per_atom": -0.356, "structure_is_from": "Alexandria"}, {"formula": "LaAuGa", "space_group": "Imm2", "share_of_atoms": 0.191, "formation_energy_eV_per_atom": -0.905, "structure_is_from": "Alexandria"}], "energy_above_that_mixture_meV_per_atom": 22}, "structure": {"cell": {"a": 4.334, "c": 10.52}, "sites": [["La", "2g", 0, 0.5, 0.2532], ["Au", "1a", 0, 0, 0], ["Zn", "1c", 0.5, 0.5, 0.5], ["Zn", "1d", 0, 0, 0.5], ["Zn", "2g", 0, 0.5, 0.866], ["Ga", "1b", 0.5, 0.5, 0], ["Ga", "2g", 0, 0.5, 0.6313]], "relaxed_in": "r²SCAN", "before_relaxation": {"source": "a calculated one from the Alexandria database", "space_group": "P-4m2", "cell": {"a": 4.365, "c": 10.628}, "sites": [["La", "2g", 0, 0.5, 0.2532], ["Au", "1a", 0, 0, 0], ["Zn", "1c", 0.5, 0.5, 0.5], ["Zn", "1d", 0, 0, 0.5], ["Zn", "2g", 0, 0.5, 0.8649], ["Ga", "1b", 0.5, 0.5, 0], ["Ga", "2g", 0, 0.5, 0.6318]]}}, "notes_on_the_results": {"notes": ["No lower state came from starting with parallel or opposed spins."]}, "run_times": {"relaxation_and_ground_state": ["The learned potential PET-MAD, first guess at the structure, which DFT may not use (10 atoms): 12 s on 4 vCPUs (Intel Xeon).", "r²SCAN single point, 8 runs (10 atoms): from 13 s (192 k-points, light settings) to 38 s (192 k-points, spin-polarised, light settings) on 4 vCPUs (AMD EPYC), summing to 3.1 min.", "r²SCAN single point, 4 runs (20 atoms, spin-polarised, light settings): from 19 s (98 k-points) to 30 s (96 k-points) on 16 vCPUs (AMD EPYC), summing to 94 s.", "r²SCAN relaxation (10 atoms, 196 k-points, 6 steps): 30 s on 4 vCPUs (AMD EPYC).", "r²SCAN relaxation (10 atoms, 432 k-points, 5 steps): 14 s on 16 vCPUs (AMD EPYC).", "r²SCAN single point with band energies (10 atoms, 256 k-points, bands at 115 k-points): 13 s on 16 vCPUs (AMD EPYC).", "r²SCAN single point with density of states (10 atoms, 147 k-points, 1,176-point k-mesh for the density of states): 13 s on 16 vCPUs (AMD EPYC).", "r²SCAN+SOC single point with density of states (10 atoms, 147 k-points, 1,176-point k-mesh for the density of states): 34 s on 16 vCPUs (AMD EPYC).", "Together these used 60 vCPU-minutes."]}}